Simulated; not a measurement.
{"formula": "SrAg3In", "space_group": "Imma", "property": "Bader charges", "method": {"name": "r²SCAN, with Bader's analysis of the density", "program": "our DFT code", "known_error": "In our tests on over 100 crystals, our DFT code's and VASP's mean charges of an element differed by 0.01 e in the median, and by about 0.3 e at most, in perchlorates, where our DFT code's match a calculation with all the electrons."}, "notes": ["Sites are numbered by element in the order of the structure's list, and are given only where an element's atoms differ by 0.05 e or more.", "A Bader charge is not an oxidation state: in a salt it's usually smaller, and in an alloy it also counts how the atoms share the space.", "Our own script averages the atoms' charges, and gives any maximum of the density on a bond between two like atoms of a non-metal or metalloid to those atoms.", "Electrons between the atoms, as in an electride, count as an atom's unless the density has a maximum there."], "structure": {"cell": {"a": 6.328, "b": 12.522, "c": 6.122}, "sites": [["Sr", "4a", 0, 0, 0], ["Ag", "4c", 0.25, 0.25, 0.25], ["Ag", "8h", 0, 0.108, 0.4979], ["In", "4d", 0.25, 0.25, 0.75]], "relaxed_in": "r²SCAN", "starting_structure": "a calculated one from the Alexandria database"}, "values": {"mean_charges_e": {"Sr": 1.42, "Ag": -0.49, "In": 0.06}, "charges_of_unlike_sites_e": {"Ag1": -0.28, "Ag2": -0.6}, "mean_basin_volumes_Å3": {"Sr": 20.7, "Ag": 25.1, "In": 25.2}}, "ground_state": {"method": "r²SCAN", "program": "our DFT code", "energy_above_hull_meV_per_atom": 86, "magnetic_order": "none"}, "run_times": {"this_property": ["Our DFT code, r²SCAN single point with Bader charges (10 atoms, 360 k-points): 75 s on 4 vCPUs (Intel Xeon)."]}}